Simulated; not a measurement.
{"formula": "LaRhTe", "space_group": "P6_3/mmc", "property": "electric field gradients and quadrupole couplings", "method": {"name": "r²SCAN", "program": "dft", "known_error": "In our tests on 74 crystals, 83 quadrupole couplings of various elements lay typically 10% from the measured ones, and within 25% four times in five, though small ones can be far off."}, "notes": ["The gradients are for atoms at rest. Vzz is the tensor's principal value of largest size. A coupling is the size of eQVzz/h, for the isotope's tabulated quadrupole moment Q (Stone, IAEA, INDC(NDS)-0833, 2021).", "Spin–orbit coupling is left out, which can move the gradients at and beside Te. In our tests it moved some heavy elements' by next to nothing, and Bi's in Bi₂Se₃ by over half."], "caution": "Some of these results are doubtful; see the notes after them.", "values": {"sites": {"La": {"Vzz_1e21_V_per_m2": -0.7, "asymmetry": 0.0, "Vzz_axis": "along c", "isotope": "139La", "quadrupole_coupling_size_MHz": 3.48, "highest_NQR_line_MHz": 0.745}, "Rh": {"Vzz_1e21_V_per_m2": 11.8, "asymmetry": 0.0}, "Te": {"Vzz_1e21_V_per_m2": -14.4, "asymmetry": 0.0}}}, "structure": {"cell": {"a": 4.526, "c": 8.32}, "sites": [["La", "2a", 0, 0, 0], ["Rh", "2c", "1/3", "2/3", 0.25], ["Te", "2d", "1/3", "2/3", 0.75]], "relaxed_in": "r²SCAN", "starting_structure": "a calculated one, made by putting other elements into a structure from the Materials Project or the Crystallography Open Database and relaxing it with the learned potential PET-OMat"}, "ground_state": {"method": "r²SCAN", "program": "dft", "energy_above_hull_meV_per_atom": 22, "magnetic_order": "none"}, "notes_on_the_results": {"notes": ["At Rh and Te, a coarser mesh of k-points may change the gradient by up to a quarter, or by 0.04 × 10²¹ V/m² where it is small."]}, "run_times": {"this_property": ["r²SCAN single point with electric field gradients (6 atoms, 3,240 k-points): 14 s on 16 vCPUs (Intel Xeon).", "r²SCAN single point with electric field gradients (6 atoms, 1,568 k-points): 26 s on 4 vCPUs (Intel Xeon).", "Together these used 5.5 vCPU-minutes."]}}